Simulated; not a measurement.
{"formula": "KPbSb", "space_group": "P6_3mc", "property": "relaxed structure and formation energy", "method": {"name": "r²SCAN+rVV10", "program": "dft"}, "notes": ["A learned potential took the relaxation's first steps, and DFT finished it. No distortion of lower symmetry was looked for, except any that an order of spins or orbitals brings, so the crystal may be unstable against one.", "The values with spin–orbit coupling rest on a further run, with no atom moved. All the others leave it out.", "The hull is built from a list of measured and predicted phases of these elements, in the same method. Most of those were relaxed by a learned potential and then loosely by DFT, which in a few left the potential's cell as it was.", "Without spin–orbit coupling, which lowers free atoms of Tl, Pb, Bi and Po, the cohesive energy is too high.", "The formation energy is relative to bcc K, fcc Pb and rhombohedral Sb.", "Its two gaps alone don't show whether spin–orbit coupling has inverted the bands.", "Without spin–orbit coupling, the gap in r²SCAN+rVV10 of a compound of Pb, Bi or Po can be far wider than the real one, as it is in PbTe and Bi₂Te₃.", "With spin–orbit coupling a gap in r²SCAN+rVV10 is usually too narrow, unless the bands are inverted, so it needn't be nearer the real one than the gap without."], "caution": "Some of these results are doubtful; see the notes after them.", "structure": {"cell": {"a": 4.538, "c": 12.537}, "sites": [["K", "2b", "1/3", "2/3", 0], ["Pb", "2a", 0, 0, 0.2033], ["Sb", "2b", "1/3", "2/3", 0.319]], "relaxed_in": "r²SCAN+rVV10", "before_relaxation": {"source": "a calculated one, made by putting other elements into a structure from the Materials Project or the Crystallography Open Database and relaxing it with the learned potential PET-OMat", "space_group": "P6_3mc", "cell": {"a": 4.687, "c": 12.487}, "sites": [["K", "2b", "1/3", "2/3", 0], ["Pb", "2a", 0, 0, 0.2083], ["Sb", "2b", "1/3", "2/3", 0.3219]]}}, "values": {"formation_energy_eV_per_atom": -0.409, "energy_above_hull_meV_per_atom": 0, "cohesive_energy_eV_per_atom": 2.68, "band_gap_eV": 0.5, "gap_is_direct": false, "least_direct_gap_eV": 0.73, "density_g_per_cm3": 5.47, "volume_Å3_per_atom": 37.26, "magnetic_order": "none", "formation_energy_with_spin_orbit_eV_per_atom": -0.405, "band_gap_with_spin_orbit_eV": 0.21, "least_direct_gap_with_spin_orbit_eV": 0.27, "dimensions_of_bonding": 3, "is_polar": true, "nearest_neighbours_Å": {"Pb–Sb": 2.99, "K–Sb": 3.47}, "neighbours": {"K": "3 Sb at 3.47 Å and 3 Pb at 3.66 Å [1 more Sb at 4.00 Å]", "Pb": "3 Sb at 2.99 Å and 3 K at 3.66 Å", "Sb": "3 Pb at 2.99 Å and 3 K at 3.47 Å [1 more K at 4.00 Å]"}, "lowest_mixture_of_other_formulas": [{"formula": "KSb", "space_group": "P2_1/c", "share_of_atoms": 0.667, "formation_energy_eV_per_atom": -0.567, "structure_is_from": "the Materials Project"}, {"formula": "Pb", "share_of_atoms": 0.333}], "energy_above_that_mixture_meV_per_atom": -31}, "notes_on_the_results": {"notes": ["With a gap as narrow as this crystal's, r²SCAN+rVV10 can put the wrong valley lowest, as it does in Ge.", "Another structure of this formula, one from OQMD in space group Pnma, lies 6 meV per atom above the crystal.", "The relaxed crystal is itself among the listed phases, one built by analogy with a form of KSnSb.", "No moments survive from a start with parallel spins.", "The band gap is indirect, from a point near k = (0.07, 0.04, 0) to a point near k = (0.32, 0, 0). The least direct gap lies at a point near k = (0.05, 0, 0). Here k is in the reciprocal axes of the conventional cell."], "on_the_method": {"known_error": "On compounds with a large volume per atom in our tests, it missed measured formation enthalpies by 0.06 eV per atom and volumes by 1.7% on average. Its competing phases and elements may have used any of our builds. Put on one zero, their energies agreed within 0.13 meV per atom in nine of ten, but about one magnetic run in fifty ended in another state."}}, "run_times": {"relaxation_and_ground_state": ["The learned potential PET-MAD, first guess at the structure, which DFT may not use (6 atoms): 11 s on 4 vCPUs (Intel Xeon).", "r²SCAN+rVV10 single point, 2 runs (6 atoms): 6 s (72 k-points) and 10 s (50 k-points, spin-polarised) on 4 vCPUs (AMD EPYC).", "r²SCAN+rVV10 relaxation, 2 runs (6 atoms): 20 s (147 k-points, 7 steps) and 21 s (192 k-points, 5 steps) on 4 vCPUs (AMD EPYC).", "r²SCAN+rVV10 single point with band energies, 5 runs (6 atoms, 147 k-points): from 8 s (bands at 5 k-points) to 27 s (bands at 72 k-points) on 4 vCPUs, summing to 69 s.", "r²SCAN+rVV10+SOC single point with band energies, 2 runs (6 atoms, 72 k-points): 8 s (bands at 12 k-points) and 12 s (with a search for the band edges over many further k-points) on 16 vCPUs (AMD EPYC).", "Together these used 14 vCPU-minutes."]}}